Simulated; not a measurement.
{"material": "amorphous Si₈₇K₁₃ oxide", "family": "silicate glasses and oxynitrides", "design": {"base": "Si", "second": "K", "second_percent": 13, "third": null, "third_percent": 0, "fourth": null, "fourth_percent": 0, "nitrogen": 0}, "nominal_atomic_percent": {"K": 4.63, "O": 64.35, "Si": 31.02}, "method": "One cell of this glass, which learned potentials quenched from the melt and DFT then relaxed. One cell's values scatter about the glass's. Springs kept the hot anions from pairing. So fast a quench leaves more disorder than a real glass has, and the composition may really crystallise or unmix. VASP then calculated the cells in r²SCAN+rVV10 at one k-point, without spin. A cell counts as relaxed if no force is over 0.15 eV/Å. A learned potential proposes how the ions follow a strain or a field, and directions in which it slides are pinned. That can leave one cell's modulus a fifth too high. The moduli are Voigt's averages, an upper bound. Neighbours are counted within 1.32 times the cation's usual distance to its three nearest anions, and their means are over the cations. The mean bond length averages each kind of bond's median. The formation energy is from the elements' crystals and molecules, whose runs had their own cutoff and k-meshes, with no correction. The electrons' responses are plain r²SCAN's. The spectrum is of independent electrons on a finer mesh, with the empty bands raised by HSE06's shift. Tauc's line is fitted where α is 30,000 to 200,000 per cm, and no gap is given where it ends well below the cells' lowest transitions. The index is at 633 nm, from ε∞ in a finite field, with that spectrum's dispersion.", "check_against_measurements": {"summary": "Against measurements on dense films and bulk glasses of oxides and oxynitrides, this method's mean error, and its root-mean-square error in a change, were: density 1% low and 5% (45 cases); Young's modulus 18% low and 21% (29 cases); index 1% high and 3% (34 cases); dielectric constant κ 3% low and 37% (76 cases); Tauc gap 13% low and 23% (31 cases, and 1 with no value). Over amorphous materials of all sorts, they were 1% high and 2% for 50 bond lengths, and 1% high and 13% for 53 coordination numbers. No formation energy or thermal conductivity was compared.", "properties": {"density": {"bar": "met", "least_change_taken_as_resolved": "12%"}, "Young's modulus": {"bar": "missed, with an error in a change of 21% (23% among films), against a bar of 11% and 64% for predicting no change", "least_change_taken_as_resolved": "26%"}, "refractive index": {"bar": "missed, with an error in a change of 4.1% among films, against a bar of 3.5% and 19% for predicting no change", "least_change_taken_as_resolved": "7%"}, "dielectric constant κ": {"bar": "missed, with an error in a change of 37% (45% among films), against a bar of 15% and 90% for predicting no change", "least_change_taken_as_resolved": "45%"}, "Tauc gap": {"bar": "missed, with an error in a change of 23%, against a bar of 9% and 39% for predicting no change", "least_change_taken_as_resolved": "26%"}, "mean bond length": {"bar": "missed, with an error in a change of 2.7% among films, against a bar of 2% and 22% for predicting no change", "least_change_taken_as_resolved": "4%"}, "mean coordination number": {"bar": "missed, with an error in a change of 13% (15% among films), against a bar of 10% and 69% for predicting no change", "least_change_taken_as_resolved": "17%"}}}, "atoms_in_the_cell": {"K": 4, "O": 64, "Si": 31}, "density_g_per_cm3": 2.165, "youngs_modulus_gpa": 52.433, "mean_coordination": 4.371, "mean_bond_length_angstrom": 1.855, "formation_energy_ev_per_atom": -2.936, "static_dielectric_constant": 4.155, "refractive_index": 1.452, "tauc_gap_ev": 7.298, "bulk_modulus_gpa": 27.84, "shear_modulus_gpa": 22.103, "electronic_dielectric_constant": 2.085, "hse06_gap_between_levels_at_gamma_ev": 4.76, "failures": [], "structure_from_the_learned_potential": {"cubic_cell_side_angstrom": 11.664, "positions_angstrom": {"K": [[5.319, 10.539, 5.779], [7.291, 1.053, 3.13], [7.897, 1.135, 7.729], [3.915, 10.677, 1.657]], "O": [[7.083, 10.948, 0.246], [0.304, 8.578, 11.206], [9.113, 10.495, 3.32], [9.603, 2.541, 1.057], [8.396, 4.883, 0.616], [11.161, 9.492, 1.869], [6.168, 9.664, 8.541], [10.868, 4.642, 11.624], [6.314, 7.102, 3.29], [4.113, 2.606, 2.368], [0.413, 10.955, 7.034], [6.243, 3.546, 1.05], [1.615, 3.814, 11.35], [4.082, 8.439, 9.461], [8.531, 8.475, 8.328], [6.52, 1.071, 9.846], [6.479, 6.92, 8.75], [10.912, 7.593, 8.962], [3.297, 2.402, 4.941], [1.657, 3.647, 6.757], [7.564, 4.738, 7.624], [1.338, 10.83, 0.457], [2.659, 3.032, 9.092], [9.717, 11.564, 1.074], [6.05, 8.759, 1.283], [4.865, 10.784, 10.679], [0.695, 1.928, 4.948], [0.808, 8.854, 5.585], [10.02, 0.243, 8.506], [8.689, 9.111, 1.115], [7.792, 11.386, 5.421], [0.972, 6.221, 10.41], [10.044, 4.549, 2.59], [1.619, 4.214, 4.192], [4.057, 7.211, 2.001], [3.571, 10.422, 8.277], [4.807, 0.462, 3.786], [7.215, 6.413, 5.626], [11.235, 5.879, 4.45], [9.029, 4.605, 5.169], [5.385, 1.076, 0.687], [1.571, 8.407, 8.878], [8.824, 6.096, 9.466], [2.252, 0.849, 3.11], [2.964, 8.408, 4.095], [2.432, 1.25, 11.026], [3.162, 8.373, 6.765], [9.51, 6.421, 6.983], [11.37, 1.278, 2.568], [0.261, 4.082, 9.103], [11.578, 1.312, 11.551], [8.893, 6.717, 3.615], [7.242, 8.575, 10.646], [6.706, 4.717, 10.276], [1.883, 6.48, 5.491], [0.335, 11.088, 4.353], [6.122, 6.163, 0.772], [0.763, 11.323, 9.608], [4.114, 3.201, 11.373], [1.641, 6.449, 2.879], [2.001, 8.707, 1.626], [7.714, 8.839, 4.761], [10.047, 9.829, 5.65], [0.592, 1.681, 8.034]], "Si": [[7.275, 9.364, 0.381], [9.761, 4.158, 1.035], [11.611, 10.228, 5.686], [6.053, 0.266, 11.066], [2.667, 7.668, 2.659], [3.696, 1.547, 3.586], [6.84, 4.814, 0.242], [7.09, 8.414, 9.049], [4.755, 9.949, 9.33], [0.747, 9.378, 0.859], [1.154, 5.731, 4.254], [9.681, 10.149, 1.868], [0.545, 7.687, 9.89], [2.714, 2.816, 10.696], [0.747, 0.852, 3.733], [1.093, 0.334, 11.013], [4.923, 2.601, 0.97], [8.655, 10.203, 4.88], [2.19, 8.062, 5.508], [5.657, 7.278, 1.831], [7.335, 5.556, 9.053], [7.546, 7.312, 4.31], [2.975, 8.856, 8.302], [9.797, 5.406, 3.932], [0.472, 4.688, 10.613], [11.55, 0.217, 8.3], [10.587, 1.256, 1.151], [1.839, 3.034, 5.273], [1.262, 3.099, 8.235], [9.497, 7.167, 8.423], [8.322, 5.486, 6.366]]}}, "structure_relaxed_by_dft": {"cubic_cell_side_angstrom": 11.63, "positions_angstrom": {"K": [[5.322, 10.512, 5.751], [7.295, 1.046, 3.092], [8.047, 1.093, 7.788], [3.876, 10.675, 1.575]], "O": [[7.087, 10.94, 0.221], [0.25, 8.576, 11.153], [9.073, 10.462, 3.323], [9.574, 2.536, 1.026], [8.381, 4.884, 0.583], [11.098, 9.417, 1.887], [6.168, 9.68, 8.476], [10.86, 4.654, 11.606], [6.285, 7.162, 3.271], [4.09, 2.606, 2.364], [0.473, 10.953, 6.989], [6.223, 3.583, 1.079], [1.64, 3.829, 11.331], [4.081, 8.483, 9.446], [8.514, 8.455, 8.265], [6.596, 1.191, 9.856], [6.435, 6.927, 8.694], [10.893, 7.525, 8.903], [3.291, 2.353, 4.934], [1.64, 3.56, 6.763], [7.497, 4.714, 7.594], [1.285, 10.789, 0.491], [2.567, 2.852, 9.096], [9.689, 11.511, 1.066], [5.982, 8.778, 1.236], [4.882, 10.857, 10.59], [0.684, 1.882, 4.922], [0.815, 8.811, 5.586], [10.033, 11.55, 8.634], [8.629, 9.068, 1.126], [7.787, 11.395, 5.426], [1.007, 6.236, 10.396], [10.0, 4.535, 2.581], [1.612, 4.171, 4.198], [4.03, 7.175, 1.98], [3.566, 10.436, 8.206], [4.81, 0.431, 3.737], [7.153, 6.393, 5.601], [11.189, 5.834, 4.468], [8.954, 4.567, 5.135], [5.409, 1.101, 0.702], [1.568, 8.421, 8.852], [8.766, 6.088, 9.423], [2.255, 0.821, 3.082], [2.952, 8.367, 4.081], [2.455, 1.246, 11.177], [3.175, 8.34, 6.752], [9.462, 6.374, 6.936], [11.352, 1.264, 2.518], [0.271, 4.105, 9.094], [11.522, 1.294, 11.456], [8.856, 6.708, 3.618], [7.219, 8.568, 10.585], [6.645, 4.725, 10.243], [1.885, 6.434, 5.496], [0.337, 11.019, 4.304], [6.127, 6.19, 0.762], [0.944, 11.339, 9.553], [4.13, 3.201, 11.321], [1.617, 6.408, 2.884], [1.973, 8.652, 1.605], [7.692, 8.83, 4.796], [10.032, 9.814, 5.652], [0.35, 1.702, 8.037]], "Si": [[7.239, 9.352, 0.354], [9.735, 4.156, 1.022], [11.598, 10.195, 5.668], [6.088, 0.335, 11.027], [2.644, 7.624, 2.647], [3.694, 1.521, 3.564], [6.82, 4.83, 0.235], [7.072, 8.413, 8.987], [4.759, 9.988, 9.263], [0.708, 9.326, 0.864], [1.141, 5.687, 4.264], [9.63, 10.103, 1.873], [0.539, 7.68, 9.847], [2.709, 2.783, 10.708], [0.746, 0.823, 3.692], [1.122, 0.333, 11.009], [4.921, 2.62, 0.976], [8.636, 10.191, 4.894], [2.196, 8.017, 5.503], [5.626, 7.295, 1.81], [7.274, 5.549, 9.011], [7.509, 7.315, 4.308], [2.973, 8.868, 8.275], [9.749, 5.384, 3.927], [0.497, 4.706, 10.599], [11.527, 0.135, 8.316], [10.55, 1.244, 1.11], [1.829, 2.98, 5.268], [1.183, 3.036, 8.233], [9.464, 7.137, 8.37], [8.254, 5.451, 6.334]]}}, "run_times": ["melt and quench on the learned potential PET-MAD-S 1.6 (with VASP's single points, to correct its pressure), 6 runs (99 to 102 atoms): 6,713 to 7,919 s each on 4 vCPUs (AMD EPYC).", "r²SCAN+rVV10 relaxation in VASP, 6 runs (99 to 102 atoms): 317 to 1,344 s each on 16 vCPUs (AMD EPYC, Intel Xeon).", "r²SCAN response to a field in VASP, 4 runs (99 to 102 atoms): 854 to 1,623 s each on 16 vCPUs (AMD EPYC, Intel Xeon).", "r²SCAN response to a field in VASP (again, by damped steps, as the Born charges had missed their sum rule), 4 runs (99 to 102 atoms): 1,215 to 3,029 s each on 16 vCPUs (AMD EPYC, Intel Xeon).", "r²SCAN+rVV10 force constants in VASP, 4 runs (99 to 102 atoms): 513 to 680 s each on 16 vCPUs (AMD EPYC).", "r²SCAN+rVV10 elastic constants in VASP, 6 runs (99 to 102 atoms): 874 to 1,352 s each on 16 vCPUs (AMD EPYC, Intel Xeon).", "HSE06 levels in VASP, 4 runs (99 to 102 atoms): 148 to 213 s each on 16 vCPUs (AMD EPYC).", "r²SCAN optical spectrum in VASP, 4 runs (99 to 102 atoms): 396 to 865 s each on 16 vCPUs (AMD EPYC)."]}